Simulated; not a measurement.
{"formula": "Cu2MnTi3Se8", "space_group": "R-3m", "property": "relaxed structure and formation energy", "method": {"name": "r²SCAN", "program": "dft", "known_error": "On magnetic metals in our tests, it missed measured formation enthalpies by 0.08 eV per atom and volumes by 2% on average. Its competing phases and elements may have used any of our builds. Put on one zero, their energies agreed within 0.13 meV per atom in nine of ten, but about one magnetic run in fifty ended in another state."}, "notes": ["A learned potential took the relaxation's first steps, and DFT finished it. No distortion of lower symmetry was looked for, except any that an order of spins or orbitals brings, so the crystal may be unstable against one.", "The hull is built from a list of measured and predicted phases of these elements, in the same method. Most of those were relaxed by a learned potential and then loosely by DFT, which in a few left the potential's cell as it was.", "In our tests the cohesive energies of 22 transition metals missed by 0.4 eV per atom on average, and a compound carries its elements' errors in proportion.", "The states at the Fermi level are averaged over about 0.1 eV.", "A label such as Se1 counts that element's sites, in the structure's order.", "Our list of phases has no other structure of this formula, so none was compared.", "Without a U, r²SCAN can turn an insulating sulfide or selenide with moments into a metal, as r²SCAN did GaV₄S₈ in our tests, though most such metals had no gap in HSE06 either.", "r²SCAN can give a metal moments that are too large, or that the real one lacks, and can choose the wrong order."], "values": {"formation_energy_eV_per_atom": -1.007, "energy_above_hull_meV_per_atom": 10, "cohesive_energy_eV_per_atom": 4.24, "band_gap_eV": 0.0, "states_at_fermi_level_per_eV_per_atom": 0.28, "unenhanced_sommerfeld_coefficient_mJ_per_K2_per_mol_of_atoms": 0.67, "density_g_per_cm3": 5.44, "volume_Å3_per_atom": 20.89, "magnetic_order": "ferromagnetic", "kind_of_order_is_decided_in_this_method": true, "net_moment_μB_per_formula_unit": 4.97, "dimensions_of_bonding": 3, "is_polar": false, "nearest_neighbours_Å": {"Cu–Se": 2.37, "Ti–Se": 2.56, "Mn–Se": 2.6}, "neighbours": {"Cu": "4 Se (3 at 2.37 and 1 at 2.40 Å) [CuSe₄ tetrahedron]", "Mn": "6 Se at 2.60 Å [MnSe₆ octahedron, angles 86 to 94°]", "Ti": "6 Se (4 at 2.56 and 2 at 2.59 Å) [TiSe₆ octahedron]", "Se1": "1 Cu at 2.40 Å and 3 Ti at 2.59 Å", "Se2": "1 Cu at 2.37 Å, 2 Ti at 2.56 Å and 1 Mn at 2.60 Å"}, "shortest_distances_of_other_pairs_Å": {"Ti–Ti": 3.69, "Mn–Ti": 3.76}, "lowest_mixture_of_other_formulas": [{"formula": "TiSe2", "space_group": "P-3m1", "share_of_atoms": 0.429, "formation_energy_eV_per_atom": -1.297, "structure_is_from": "the Materials Project"}, {"formula": "Cu2TiSe3", "space_group": "C2/m", "share_of_atoms": 0.429, "formation_energy_eV_per_atom": -0.763, "structure_is_by_analogy": true}, {"formula": "MnSe", "space_group": "F-43m", "share_of_atoms": 0.143, "formation_energy_eV_per_atom": -0.94, "structure_is_from": "the Materials Project"}], "energy_above_that_mixture_meV_per_atom": 10}, "structure": {"cell": {"a": 7.384, "c": 18.583}, "sites": [["Cu", "6c", 0, 0, 0.3753], ["Mn", "3a", 0, 0, 0], ["Ti", "9d", 0.5, 0, 0.5], ["Se", "6c", 0, 0, 0.2462], ["Se", "18h", 0.1599, 0.8401, 0.0867]], "relaxed_in": "r²SCAN", "before_relaxation": {"source": "a calculated one, made by putting other elements into a structure from the Materials Project or the Crystallography Open Database and relaxing it with the learned potential PET-OMat", "space_group": "R-3m", "cell": {"a": 7.409, "c": 18.635}, "sites": [["Cu", "6c", 0, 0, 0.3742], ["Mn", "3a", 0, 0, 0], ["Ti", "9d", 0.5, 0, 0.5], ["Se", "6c", 0, 0, 0.2456], ["Se", "18h", 0.1592, 0.8408, 0.0858]]}}, "notes_on_the_results": {"notes": ["Through its 4 Se, Cu shares corners with 3 Mn and 9 Ti. Through its 6 Se, Mn shares edges with 6 Ti, and corners with 6 Cu. Through its 6 Se, Ti shares edges with 2 Mn and 4 Ti, and corners with 6 Cu.", "The formation energy is relative to fcc Cu, antiferromagnetic δ-Mn (lower in r²SCAN than its usual form), ω-Ti (lower in r²SCAN than its usual form) and trigonal Se.", "The MnSe in the mixture lies 40 meV per atom below its usual form, which is in space group Fm-3m (COD 1541251)."]}, "run_times": {"relaxation_and_ground_state": ["The learned potential PET-OMat, first guess at the structure, which DFT may not use (14 atoms): 7 s on 4 vCPUs (AMD EPYC).", "r²SCAN single point, 12 runs (spin-polarised): from 13 s (14 atoms, 4×4×4 k-mesh, light settings) to 2.0 min (28 atoms, 108 k-points, light settings) on 4 vCPUs, summing to 9.6 min.", "r²SCAN single point, 2 runs (spin-polarised): 29 s (28 atoms, 192 k-points) and 1.8 min (56 atoms, 64 k-points, light settings) on 16 vCPUs.", "r²SCAN single point (56 atoms, 80 k-points, spin-polarised): 7 s on one H100 GPU.", "r²SCAN relaxation (14 atoms, 5×5×5 k-mesh, spin-polarised, 5 steps): 42 s on 4 vCPUs (Intel Xeon 6975P-C).", "r²SCAN relaxation, 2 runs (spin-polarised): 34 s (28 atoms, 64 k-points, 5 steps) and 85 s (56 atoms, 36 k-points, 4 steps) on 16 vCPUs (AMD EPYC 9R45).", "r²SCAN single point with band energies (14 atoms, 7×7×7 k-mesh, bands at 101 k-points, spin-polarised): 2.4 min on 4 vCPUs (Intel Xeon 6975P-C).", "Together these used 2.0 vCPU-hours and 7 s of an H100."]}}